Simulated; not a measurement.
{"formula": "RhBi3Te", "space_group": "P2_1/m", "property": "relaxed structure and formation energy", "method": {"name": "r²SCAN+rVV10", "program": "dft", "known_error": "On layered crystals in our tests, it missed measured formation enthalpies by 0.08 eV per atom and volumes by 1.9% on average. Its competing phases and elements may have used any of our builds. Put on one zero, their energies agreed within 0.13 meV per atom in nine of ten, but about one magnetic run in fifty ended in another state."}, "notes": ["The values with spin–orbit coupling rest on a further run, with no atom moved. All the others leave it out. In our tests on four compounds of Pb, formation energies lay 0.12 eV per atom below measured enthalpies on average without the coupling, and 0.03 below with it.", "The hull is built from a list of measured and predicted phases of these elements, in the same method. Most of those were relaxed by a learned potential and then loosely by DFT, which in a few left the potential's cell as it was.", "In our tests the cohesive energies of 22 transition metals missed by 0.4 eV per atom on average, and a compound carries its elements' errors in proportion.", "Without spin–orbit coupling, which lowers free atoms of Tl, Pb, Bi and Po, the cohesive energy is too high.", "The states at the Fermi level are averaged over about 0.1 eV.", "A label such as Bi1 counts that element's sites, in the structure's order.", "The formation energy is relative to fcc Rh, rhombohedral Bi and trigonal Te.", "Our list of phases has no other structure of this formula, so none was compared."], "structure": {"cell": {"a": 8.153, "b": 4.321, "c": 8.916, "beta": 112.52}, "sites": [["Rh", "2e", 0.0328, 0.25, 0.4083], ["Bi", "2e", 0.1395, 0.25, 0.1516], ["Bi", "2e", 0.1665, 0.25, 0.761], ["Bi", "2e", 0.7321, 0.25, 0.4947], ["Te", "2e", 0.5861, 0.25, 0.824]], "relaxed_in": "r²SCAN+rVV10", "before_relaxation": {"source": "a calculated one from the Alexandria database", "space_group": "P2_1/m", "cell": {"a": 8.305, "b": 4.382, "c": 9.037, "beta": 113.46}, "sites": [["Rh", "2e", 0.0291, 0.25, 0.4069], ["Bi", "2e", 0.1384, 0.25, 0.153], ["Bi", "2e", 0.169, 0.25, 0.7634], ["Bi", "2e", 0.7351, 0.25, 0.4962], ["Te", "2e", 0.5843, 0.25, 0.8106]]}}, "values": {"formation_energy_eV_per_atom": -0.158, "energy_above_hull_meV_per_atom": 105, "cohesive_energy_eV_per_atom": 3.35, "band_gap_eV": 0.0, "states_at_fermi_level_per_eV_per_atom": 0.51, "unenhanced_sommerfeld_coefficient_mJ_per_K2_per_mol_of_atoms": 1.21, "density_g_per_cm3": 9.82, "volume_Å3_per_atom": 29.01, "magnetic_order": "none", "formation_energy_with_spin_orbit_eV_per_atom": -0.106, "band_gap_with_spin_orbit_eV": 0.0, "states_at_fermi_level_with_spin_orbit_per_eV_per_atom": 0.5, "dimensions_of_bonding": 2, "is_polar": false, "nearest_neighbours_Å": {"Rh–Bi": 2.74, "Bi–Te": 3.06}, "neighbours": {"Rh": "7 Bi at 2.74 to 2.91 Å and 2 Rh at 2.88 Å", "Bi1": "1 Rh at 2.74 Å and 2 Te at 3.06 Å [1 more Te at 4.33 Å]", "Bi2": "3 Rh (2 at 2.78 and 1 at 2.91 Å) and 1 Te at 3.25 Å [2 more Te at 4.09 Å]", "Bi3": "3 Rh (2 at 2.80 and 1 at 2.84 Å), 5 Bi (1 at 3.43, 2 at 3.46 and 2 at 3.63 Å) and 3 Te (1 at 3.57 and 2 at 3.72 Å)", "Te": "6 Bi at 3.06 to 3.72 Å"}, "lowest_mixture_of_other_formulas": [{"formula": "BiRhTe", "space_group": "P2_13", "share_of_atoms": 0.6, "formation_energy_eV_per_atom": -0.438, "structure_is_from": "the Materials Project"}, {"formula": "Bi", "share_of_atoms": 0.4}], "energy_above_that_mixture_meV_per_atom": 105}, "notes_on_the_results": {"notes": ["DFT reaches this structure both by itself and after a learned potential has taken the relaxation's first steps. No distortion of lower symmetry was looked for, except any that an order of spins or orbitals brings, so the crystal may be unstable against one.", "Through its 2 Te, Bi1 shares an edge with 1 Bi, and corners with 8 Bi (Bi–Te–Bi 66 to 138°). Through its 1 Te, Bi2 shares corners with 5 Bi (Bi–Te–Bi 59 to 135°). Through its 3 Te, Bi3 shares edges with 3 Bi, and corners with 9 Bi (Bi–Te–Bi 59 to 138°). That count leaves out Rh.", "The strongest bonds, judged by their lengths, form layers, and the shortest contact between those is Bi–Bi at 3.53 Å.", "No lower state came from starting with parallel or opposed spins."]}, "run_times": {"relaxation_and_ground_state": ["The learned potential PET-MAD, first guess at the structure, which DFT may not use (10 atoms): 14 s on 4 vCPUs (AMD EPYC).", "r²SCAN+rVV10 single point, 5 runs (10 atoms): from 12 s (32 k-points, spin-polarised) to 14 s (120 k-points, light settings) on 4 vCPUs (AMD EPYC), summing to 65 s.", "r²SCAN+rVV10 single point, 8 runs (light settings): from 8 s (10 atoms, 120 k-points, spin-polarised) to 17 s (20 atoms, 60 k-points, spin-polarised) on 16 vCPUs, summing to 1.8 min.", "r²SCAN+rVV10 relaxation, 5 runs (10 atoms): from 8 s (54 k-points, 7 steps) to 28 s (324 k-points, 6 steps) on 16 vCPUs (AMD EPYC), summing to 99 s.", "r²SCAN+rVV10 single point with band energies (10 atoms, 144 k-points, bands at 227 k-points): 13 s on 16 vCPUs (AMD EPYC).", "r²SCAN+rVV10 single point with density of states (10 atoms, 72 k-points, 576-point k-mesh for the density of states): 12 s on 16 vCPUs (AMD EPYC).", "r²SCAN+rVV10+SOC single point with density of states (10 atoms, 72 k-points, 576-point k-mesh for the density of states): 42 s on 16 vCPUs (AMD EPYC).", "Together these used 78 vCPU-minutes."]}}